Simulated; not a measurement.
{"property": "binding energies and charge levels of a defect pair", "host": "zinc-blende GaSb", "formula": "GaSb", "space_group": "F-43m", "defect": "Ga on a site of Sb next to Te on a site of Sb", "symbol": "Ga_Sb–Te_Sb", "method": "The defects' values and the gaps are calculated by DFT, and not measured. The main ones are the hybrid HSE06's, with r²SCAN's beside them where those were obtained. The program is the DFT code, a plane-wave PAW code, at 420 eV, with one mean-value k-point in each supercell. In every functional the cell is held at r²SCAN's lattice, and the host's sites and the distances between them are r²SCAN's. At each charge r²SCAN relaxed many starts in the small cell (sites, bonds made or broken, spins and random moves), and the best of those in the main cell. HSE06 then relaxed the best few at the charges that might be stable, with further starts where a carrier might settle on one atom. In the main cell the lowest states' energies add r²SCAN's change from that k-point to a 2×2×2 mesh. Charged cells have Kumagai and Oba's correction (Phys. Rev. B 89, 195205), by our own code, with the static permittivity. Band edges are the perfect crystal's in the same functional, a hybrid's from a coarse mesh plus r²SCAN's change to a fine one, and they aren't shifted to the measured gap. As a check of the size, r²SCAN's lowest structures were relaxed again in the large cell. There is no spin–orbit coupling, dispersion term or vibrational energy. Each run's spin is collinear and fixed. Open shells with no net spin were tried only on dangling bonds in a covalent crystal, or where some moments had turned over by themselves. Holes on separate anions were mostly tried only with parallel spins, so their net spin is undecided.", "known_error": "Against 60 measured levels of pairs, most of them in Si and none a deep one in an oxide, this method's HSE06 missed by 0.09 eV on average and by at most 0.42, so close levels or spins may be in the wrong order, and 14 of the 60 came out metastable or at or beyond a band's edge. Against 18 measured binding energies HSE06 missed by 0.21 eV on average and by at most 0.74, nearly always binding too strongly. Other functionals' values weren't checked against measurements. Levels in wide-gap oxides and nitrides are probably less sure, since they move with the share of exact exchange. The large cell moved about 95% of r²SCAN's levels and bindings by 0.09 eV or less, though it tends to move a layered host's further. Searching 61 defects again, with three times the random moves, found a lower state in HSE06 for 5 of them, by 0.2 to 0.5 eV, and at 7 of 183 stable charges.", "definitions": "The two parts are nearest neighbours of their kinds of site, and an interstitial lies beside its partner or on an atom beside it. A binding energy is the separate parts' energy less the pair's, so it's positive where they attract. At a fixed charge the parts share it in the cheapest way that their counted states allow, which may leave a hole (h⁺) or an electron (e⁻) to the crystal. At a given Fermi level each has its own stable charge, and electrons come and go at that level. A neutral defect is the lowest of its neutral state and its charged ones with their carriers given to the crystal, at the band's edge or self-trapped. Each charge has the lowest sites, shape and spin that were found for it, so a level may join states on unlike sites. Levels are thermodynamic. Stable charges, structures and unlabelled values are HSE06's. A level at or just beyond an edge is of a localised state, and may lie inside the real gap, above all where HSE06's is too narrow. Another functional's values are for the same charges, from its own valence band, and may lie outside its own gap. They're left out where no such state was obtained in it, or its lowest isn't counted. A state isn't counted if a carrier has over 30% of its weight spread on the far half of the atoms, so shallow, hydrogen-like levels are missing, and such a donor or acceptor shows as charged across the gap. Nor is one in which the host breaks down at an extreme charge, by joining its anions with more holes than the parts bring or by further atoms leaving their sites, though most that have a milder charge's shape do count, as do most pairs with v_O at +2. Such states weren't searched in full. A state's energy is its cell's less the perfect cell's, with its electrons exchanged at the valence band's top and no reservoir for its atoms. Its nearest atoms are in Å from its middle. An atom's moment is the spin in its share of the cell, which can be a neighbour's dangling bond's. A small v is a vacancy.", "notes_with_values_in_HSE06_unless_they_name_another_method": ["Some of these results are doubtful; see the notes after them."], "band_gap_eV": {"HSE06": 0.76, "r2SCAN": 0.41}, "binding_energies": {"at_fixed_charge": [{"reaction": "Ga_Sb(-2) + Te_Sb(+1) → Ga_Sb–Te_Sb(-1)", "binding_eV": {"HSE06": 0.47, "r2SCAN": 0.45, "r2SCAN_in_the_large_cell": 0.44}}], "by_fermi_level_in_HSE06": [{"fermi_level": "the valence band's top", "reaction": "Ga_Sb(0) + Te_Sb(+1) + 2 e⁻ → Ga_Sb–Te_Sb(-1)", "binding_eV": {"HSE06": 0.15}}, {"fermi_level": "mid-gap", "reaction": "Ga_Sb(-2) + Te_Sb(+1) → Ga_Sb–Te_Sb(-1)", "binding_eV": {"HSE06": 0.47}}, {"fermi_level": "the conduction band's bottom", "reaction": "Ga_Sb(-2) + Te_Sb(+1) → Ga_Sb–Te_Sb(-1)", "binding_eV": {"HSE06": 0.47}}], "between_neutral_defects_in_HSE06": {"binding_eV": {"HSE06": 0.9}, "with_their_carriers_in_the_crystal": ["Ga_Sb–Te_Sb(-1)", "Te_Sb(+1)"]}, "further_apart_in_r2SCAN": {"charge": -1, "about": "Some pairings beyond nearest neighbours, on the nearest pair's kinds of site, each relaxed once at its spin, with no search. A negative energy means that it's bound more strongly.", "pairings": [{"sites_apart_Å": 6.13, "energy_above_the_nearest_pair_eV": {"r2SCAN": 0.14}}]}}, "stable_charges_in_HSE06": [-1], "charge_transition_levels": [], "parts_alone": {"Ga_Sb": {"stable_charges_in_HSE06": [0, -1, -2], "charge_transition_levels": [{"transition": "(0/-1)", "above_valence_band_eV": {"HSE06": 0.09}, "below_conduction_band_in_HSE06_eV": 0.67}, {"transition": "(-1/-2)", "above_valence_band_eV": {"HSE06": 0.23}, "below_conduction_band_in_HSE06_eV": 0.53}]}, "Te_Sb": {"stable_charges_in_HSE06": [1], "charge_transition_levels": []}}, "states": [{"method": "HSE06, with r²SCAN's change to the finer mesh in its energy", "charge": -1, "stable_for_fermi_levels_eV": [0.0, 0.76], "net_spin_μB": 0, "structure": "One Ga lies on a 4-fold site of Sb, with 4 Ga at 2.43 to 2.45 Å. One Te lies on a 4-fold site of Sb, with 4 Ga at 2.73 to 2.85 Å. Those two atoms are 4.37 Å apart.", "energy_eV": {"HSE06": 2210.879}, "of_which_Kumagai_Oba_correction_eV": 0.087, "nearest_atoms": ["Ga -1.54 1.54 -0.03", "Te 1.54 -1.54 0.03", "Ga -2.95 0.10 -1.39", "Ga -0.10 2.95 -1.38", "Ga -0.19 0.19 1.48", "Ga -2.92 2.92 1.45", "Ga 3.13 -3.13 1.59", "Ga -0.04 -3.11 -1.58", "Ga 3.11 0.04 -1.58"]}], "search": {"charges_tried": [-3, -2, -1, 0, 1], "r2SCAN_relaxations_in_the_small_cell": 220, "r2SCAN_relaxations_in_the_main_cell": 12, "HSE06_relaxations": 1}, "host_crystal": {"lattice": "relaxed in r²SCAN", "primitive_cell_Å": ["3.0663 -3.0663 0.0000", "-3.0662 0.0000 -3.0659", "3.0663 3.0663 0.0000"], "atoms_Å": ["Ga 3.0663 3.0663 0.0000", "Sb 1.5332 -1.5332 -1.5330"], "static_permittivity_in_r2SCAN_xx_yy_zz": [16.8, 16.8, 16.8], "supercells": {"small": {"atoms": 64, "nearest_image_Å": 12.3}, "main": {"atoms": 216, "nearest_image_Å": 18.4, "matrix": [[3, 6, 3], [3, 0, 3], [3, 0, -3]], "k_point": [0.23, -0.23, -0.25]}, "large": {"atoms": 384, "nearest_image_Å": 24.5}}}, "notes_on_the_results": {"notes_with_values_in_HSE06_unless_they_name_another_method": ["Ga_Sb(0) has another spin within 0.1 eV, so its spin is undecided.", "Ga_Sb(0) is at one k-point alone, with no change to the finer mesh.", "Ga_Sb(-1) is at one k-point alone, with no change to the finer mesh."]}, "run_times": ["search of many r²SCAN relaxations, four at a time, in the small cell, 9 runs (64 atoms): 1,427 to 2,766 s each on 16 vCPUs (AMD EPYC).", "r²SCAN relaxation, in the main cell, 14 runs: 6 to 27 s each on one H100.", "HSE06 band edges, in the primitive cell (2 atoms): 10 s on 32 vCPUs (AMD EPYC).", "r²SCAN band edges, in the primitive cell, 2 runs (2 atoms): 6 to 26 s each on 32 vCPUs (AMD EPYC).", "HSE06 relaxation, in the main cell, 2 runs: 19 to 23 s each on one H100.", "r²SCAN single point, in the main cell on 2×2×2 k-points, 7 runs: 12 to 14 s each on one H100.", "r²SCAN single point, in the main cell: 5 s on one H100.", "r²SCAN relaxation, in the large cell, 2 runs: 14 to 17 s each on one H100."]}